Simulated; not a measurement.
{"formula": "ZrIn3", "space_group": "I4/mmm", "property": "phonon-limited electrical resistivity", "method": {"name": "Harmonic phonons and their coupling to the electrons by linear response in r²SCAN, without spin–orbit coupling, and then the Boltzmann equation, whose result our own script scales to the converged plasma energy", "program": "our DFT code", "known_error": "In our tests it gave 0.35 to 1.6 times the measured resistivities of 37 compounds, and typically 0.85 times."}, "notes": ["The mesh of phonons stands for a supercell 12 Å wide. The electrons' smearing of 0.4 eV, with which the phonons were calculated, can hide a weak charge-density wave. For the sums over the Fermi surface, the phonons and their coupling were interpolated onto a much denser mesh.", "The resistivity that is given without an axis is the inverse of the conductivity's mean over directions, the mean free path is a mean too, and the plasma energy a root mean square.", "In our tests on 20 superconductors, λ in r²SCAN was typically 1.5 times the value inferred from experiment."], "caution": "Some of these results are doubtful; see the notes after them.", "structure": {"cell": {"a": 4.255, "c": 9.888}, "sites": [["Zr", "2a", 0, 0, 0], ["In", "2b", 0, 0, 0.5], ["In", "4d", 0, 0.5, 0.25]], "relaxed_in": "r²SCAN", "starting_structure": "a calculated one from the Materials Project"}, "values": {"resistivity_300K_microohm_cm": 14, "resistivity_by_axis_300K_microohm_cm": {"a": 14, "c": 15}, "resistivity_rise_300K_percent_per_K": 0.35, "resistivity_77K_microohm_cm": 2.6, "resistivity_of_8nm_wire_along_best_of_three_axes_300K_microohm_cm": 35, "current_weighted_mean_free_path_300K_nm": 14, "drude_lifetime_300K_fs": 17, "electronic_thermal_conductivity_by_wiedemann_franz_300K_W_per_m_K": 52, "plasma_energy_eV": 4.5, "plasma_energy_by_axis_eV": {"a": 4.6, "c": 4.2}, "root_mean_square_fermi_speed_1e6_m_per_s": 0.73, "states_of_both_spins_at_fermi_level_per_eV_per_atom": 0.32, "electron_phonon_coupling_lambda": 0.23, "transport_electron_phonon_coupling": 0.24, "phonon_energy_below_which_half_of_the_transport_coupling_lies_meV": 13, "phonon_energy_below_which_half_of_the_resistivity_at_77K_lies_meV": 12}, "ground_state": {"method": "r²SCAN", "program": "our DFT code", "energy_above_hull_meV_per_atom": 0, "magnetic_order": "none"}, "notes_on_the_results": {"notes": ["In μΩ cm, the resistivity is 1207 times the transport coupling, λ_tr, over the square of the plasma energy in eV, times 0.97 for how fully 300 K excites the phonons, and times 0.99 for the rest: the current favours the states that scatter least, and the bands change within kT of the Fermi level. The rise with temperature and the value at 77 K are by Ziman's formula, which at 77 K lay 10 to 80% above the full Boltzmann equation in our tests.", "The wire is a square one along c, the best of three directions at right angles, whose walls scatter every electron diffusely. Wires in other directions may differ: in our two tests on cubic metals, they gave up to 7% more in NiAl, and about twice as much in ReO₃.", "The mean free path isn't scaled to the converged plasma energy, and its convergence with the mesh for the Fermi surface wasn't checked. With an eighth of the points on the mesh for the Fermi surface, the resistivity comes out within 1%, and the wire's differs by under 1%. The full mesh's density of states is within 3% of the converged one. The phonons' own mesh wasn't refined. At q = (0.5, 0, 0.5) in the reciprocal axes of the cell that is given, where a distortion would double the primitive cell, the phonons are merely interpolated, so an instability there could be missed.", "The remaining notes are on the crystal's structure and ground state.", "Only estimates put some other structures of this formula higher, so one may still be lower. They rest partly on a stored DFT result in ABINIT's r²SCAN, shifted by a fit to the scale of our DFT code's r²SCAN, and partly on a structure that a learned potential relaxed, and DFT didn't."]}, "run_times": {"this_property": ["Our DFT code, r²SCAN single point (4 atoms, 128 k-points): 5 s on 4 vCPUs (AMD EPYC).", "Our DFT code, r²SCAN relaxation (4 atoms, 400 k-points, 4 steps): 8 s on 4 vCPUs (AMD EPYC).", "Our DFT code, r²SCAN relaxation (4 atoms, 3,087 k-points, 3 steps): 9 s on 16 vCPUs (AMD EPYC).", "Our DFT code, r²SCAN DFPT electron–phonon coupling with its ground state, Boltzmann resistivity and Eliashberg equations (4 atoms, 432 k-points, 16-point q-mesh, 8,192-point fine k- and q-mesh): 26 min on 16 vCPUs (AMD EPYC).", "Together these used 7.0 vCPU-hours."]}}